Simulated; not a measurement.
{"formula": "Ag2BiAsTe4", "space_group": "P2/m", "property": "optical response and colour of a metal", "method": {"name": "r²SCAN+rVV10", "program": "dft", "known_error": "In our tests on 21 metals, its reflectance near 633 nm missed the measured one by 4 percentage points in the median, but by 19 to 28 in copper, TiN and AuAl₂, and in an earlier test by 38 in VN."}, "notes": ["The spectrum is that of independent particles, without local fields or spin–orbit coupling. The free electrons' damping isn't calculated, but taken as 0.1 eV. The transitions between bands are smeared by 0.1 eV, and their lifetimes, which would smooth peaks and dips, are left out.", "A reflectance is a flat surface's at normal incidence, and the colour is that of its mirror reflection in daylight. They and ε are means over polarisations. The film is free-standing and has that mean ε, and the sunlight is AM1.5G. The sphere is far smaller than the wavelength, and a value for a range is a mean over photon energy.", "r²SCAN+rVV10 puts the filled d bands of Ag too high, so any transitions from them begin too low, in a true metal by some tenths of an eV.", "The lowest plasmon is taken as the first energy at which ε₁ rises through zero with an ε₂ under 2, or under 5 if that zero is sharp. The strongest peak of energy loss can lie far higher. Over 8 eV ε₁ often grazes zero, so the plasmon can be many eV wide, and another zero could have counted. Its energy hasn't been tested against measurement.", "The remaining notes are on the crystal's structure and ground state.", "r²SCAN+rVV10 puts Cu's and Ag's filled d levels too high, so such a compound's gap is typically 0.6 to 1.1 eV too narrow, and can close."], "structure": {"cell": {"a": 7.286, "b": 4.275, "c": 7.422, "beta": 109.68}, "sites": [["Ag", "1a", 0, 0, 0], ["Ag", "1f", 0, 0.5, 0.5], ["Bi", "1e", 0.5, 0.5, 0], ["As", "1g", 0.5, 0, 0.5], ["Te", "2m", 0.2391, 0, 0.733], ["Te", "2n", 0.2483, 0.5, 0.263]], "relaxed_in": "r²SCAN+rVV10", "starting_structure": "a calculated one from the Alexandria database"}, "values": {"unscreened_plasma_energy_of_free_electrons_eV": 2.09, "least_unscreened_plasma_energy_over_polarisations_eV": 2.0, "polarisation_of_plasmon_and_onset": "in the direction in which the crystal conducts best", "lowest_plasmon_eV": 15.74, "interband_onset_eV": null, "reflectance_percent": {"450 nm": 78, "550 nm": 76, "633 nm": 74, "650 nm": 73}, "permittivity_at_633_nm": {"ε1": -8.9, "ε2": 75}, "interband_ε2": {"0.5 eV": 4.8, "0.75 eV": 2.8, "1 eV": 7.2, "1.25 eV": 26, "1.5 eV": 70, "2 eV": 71, "3 eV": 13, "5 eV": 1.6}, "plasmonic_quality_−ε1/ε2_at_633_nm": 0.12, "colour_CIELAB": {"L*": 90, "a*": -1, "b*": -2, "C*": 2}, "sunlight_absorbed_by_an_opaque_piece_percent": 31, "daylight_through_a_10_nm_film_percent": 6, "width_of_hyperbolic_range_eV": 0.0, "absorption_of_a_small_sphere_in_water_um2_per_um3": {"400 to 700 nm": 5.7, "700 to 1350 nm": 0.98}, "mean_interband_ε2_from_800_to_2500_nm": 20}, "ground_state": {"method": "r²SCAN+rVV10", "program": "dft", "energy_above_hull_meV_per_atom": 43, "magnetic_order": "none"}, "notes_on_the_results": {"notes": ["The free electrons' plasma energy is 2.09 eV (2.2 at 14° from a, 2.0 along b and 2.0 at 34° from c). The plasmon is given for light polarised in the direction in which the crystal conducts best. That polarisation's ε₁ first rises through zero at 0.34 eV, but with an ε₂ of 15 that is too damped to count as a plasmon. The lowest zero that is sharp, or has little loss, is the plasmon at 15.74 eV.", "Up to 8 eV, the mean ε₂ of the transitions between bands has a local peak of 80 at 1.8 eV. For light polarised in the direction in which the crystal conducts best, the ε₂ of the transitions between bands is already over 1 at 0.3 eV, the lowest energy that is looked at, so no onset is given. A clear window, in which it stays under 1 just above the plasmon, is looked for only where the plasmon lies under 5 eV.", "At 633 nm, depending on the polarisation, the reflectance runs from 72 to 76%, a contrast of 3 points by the unrounded values.", "Between 0.5 and 5 eV, a small sphere of it in water absorbs with its most prominent peak at 4.86 eV, where its cross-section for each volume is 300 μm² per μm³ and ε is −3.3 + 1.6i for the polarisation that absorbs most. The sphere's plasmon needs ε₁ near −3.5 and a small ε₂.", "From 5.77 eV to 7.08 eV, ε₁ is negative for one polarisation and positive for another, and that is the widest of several such stretches. But to count as hyperbolic it has to be larger in size than ε₂ in both, and no such range is 0.05 eV wide. Within that stretch it comes nearest at 6.68 eV, where ε is −0.64 + 3.3i at 7° from c and 0.55 + 2.9i nearly perpendicular to the bc plane."]}, "run_times": {"this_property": ["r²SCAN+rVV10 single point with independent-particle optics (8 atoms, 250 k-points, 127 bands, k·p interpolation between the k-points): 32 s on 16 vCPUs (AMD EPYC)."]}}